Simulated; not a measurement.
{"property": "binding of a point defect to a dislocation", "host": "GaP", "host_structure": "zinc-blende", "dislocation": "30° Shockley partial", "burgers_vector": "1/6⟨112⟩, 2.23 Å long", "line": "⟨110⟩", "glide_plane": "{111}", "core": "Ga core", "form": "glide set, with its core atoms paired along the line", "defect": "Ga vacancy", "series": ["Substitutes for Ga, and its vacancy, at the 30° Shockley partial (Ga core) in GaP, by defect", "Ga vacancy at the dislocations of GaP, by dislocation"], "definition": "The defect's energy in the perfect crystal less that at its best place found at the core, each over the same cell without it, so that a positive value means attraction. The defect is defined by the atoms added and removed, and may take any shape. The main value has the Fermi level at the middle of each method's own gap, and on each side the charge that HSE06 makes stable there, among those found. The cores' own bands keep their filling.", "cell": "A periodic cell of 576 atoms, 15.4 Å long along the line, has two straight dislocations of opposite sign, joined by a ribbon of intrinsic stacking fault. Each lies 19 Å from the nearest other, and the cell was strained to cancel its mean stress, except along the line. The two cores are chemically unlike, and can carry opposite charges, which shifts each one's electrostatic potential. One dislocation takes the defect.", "method": "Plane-wave PAW DFT in our DFT code, at 0 K, with no vibrations or spin–orbit coupling. Every run has a cutoff of 330 eV (the middle of its fade, and below the program's default for many elements) and Gaussian smearing of 0.01 eV. r²SCAN relaxed the structures, at its own lattice. The values in HSE06 and a dielectric-dependent r²SCAN hybrid (10.7% exact exchange, which is 1/ε∞ in r²SCAN) are single points on those. Each supercell's energy follows our DFT code's search for lower electronic states, magnetic ones included. The reference is a perfect supercell of 576 atoms with the same length along the line. Forces are under 0.02 eV/Å, at the k-point (¼, ¼, ¼). Charged cells have Kumagai and Oba's correction, with r²SCAN's static permittivity (a mean of 11.4), and the two cells are aligned by the potential at the atoms farthest from the cores. A charge counts only where our own test finds its carriers bound to the defect, and not spread through the cell or along a core. A carrier that only a hybrid's own relaxation would trap is missed.", "search": "At the core the learned potential PET-MAD made 62 relaxations, from unlike sites and from random leaps. At each charge of the main search another learned potential relaxed 42 starts. In 184 more in all, a neighbour had filled the vacancy. DFT relaxed 42 structures: the lowest of those and some sites picked for their strain or bonding, and at other charges its own lowest and some with a bond opened, and some for their likeness to the crystal's best. The perfect crystal was searched likewise, with 22 in DFT.", "known_errors": "This kind of calculation missed its small check against measurements. In Si, r²SCAN binds neutral O 44% and neutral B 90% more strongly than measured, and neutral Au 53% more weakly, though measurements average over sites. A weaker check of sites, mostly against images of nitride alloys, passed with 9 of 10: in eight cases in GaN, AlN and diamond (four from one experiment) r²SCAN puts the solute on the observed side of the core, as its size alone would, and in GaN it picks the dislocation that gathers more Al, but not the one that gathers more Mg. Binding energies in other hosts, and the charge levels, are unchecked. In 15 repeats, a cell with 1.8 times the atoms changed r²SCAN's binding by 0.025 eV (3%) on average, and by up to 0.08 eV (20%) for a charged dopant in GaAs. In 5, a longer line changed it by 0.016 eV (1%) on average. In 29 random cases, two searches from different seeds, one twice as wide and neither with exchanges of atoms, gave main values within 0.05 eV in 25. For a vacancy and an interstitial in SiC they differed by 0.6 and 0.7 eV (19 and 66%). In 6 cases the energy at some charge differed by over 0.1 eV, so the other charges and the levels are less sure. On 67 bindings in 14 semiconductors, r²SCAN in VASP differed by 0.024 eV (2%) on average, and at most by 0.18 eV (43%), for Cu in InP. That leaves out five in which VASP ended in another spin state, and those in which it gave no value. In 58 tests of r²SCAN, PBEsol and RPBE on small cells, these settings gave forces within 0.5% of those at 600 eV with the default cores.", "doubts": ["A charged defect's binding here includes the electrostatic potential of a charged line, which depends on the distance to the other core, and in a real crystal on its screening."], "charge": {"at_the_core": -1, "in_the_perfect_crystal": -2}, "binding_energy_eV": {"r²SCAN": 1.79, "HSE06": 2.05, "dielectric-dependent r²SCAN hybrid": 1.91}, "agreement": "All find attraction. They span 0.26 eV, or 14% of their mean size.", "by_charge": {"+3": {"r²SCAN at the core": "2 Ga + 1 P at 2.05–2.41 Å from the defect's middle, 0.0 μB, but not stable while the clean core is neutral, so the core itself may hold these carriers", "r²SCAN in the perfect crystal": "1 P + 3 Ga at 2.30–2.83 Å from the defect's middle, 0.0 μB"}, "+2": {"r²SCAN at the core": "3 P at 1.87–2.30 Å from the defect's middle, 1.0 μB, but not stable while the clean core is neutral, so the core itself may hold these carriers", "r²SCAN in the perfect crystal": "1 P + 3 Ga at 2.32–2.56 Å from the defect's middle, 1.0 μB"}, "+1": {"r²SCAN at the core": "3 P at 1.88–2.30 Å from the defect's middle, 0.0 μB", "r²SCAN in the perfect crystal": "2 Ga + 1 P at 1.96–2.37 Å from the defect's middle, 0.0 μB", "binding_eV": {"r²SCAN": 2.15, "HSE06": 2.15}}, "0": {"r²SCAN at the core": "3 P at 1.90–2.30 Å from the defect's middle, 1.0 μB", "r²SCAN in the perfect crystal": "3 Ga + 1 P at 1.92–2.35 Å from the defect's middle, 1.0 μB", "binding_eV": {"r²SCAN": 2.34}}, "−1": {"r²SCAN at the core": "3 P at 1.89–2.30 Å from the defect's middle, 0.0 μB", "r²SCAN in the perfect crystal": "4 P at 2.20–2.24 Å from the defect's middle, 0.0 μB", "binding_eV": {"r²SCAN": 2.13, "HSE06": 2.44}}, "−2": {"r²SCAN at the core": "changes the other dislocation's bonds, probably by passing carriers to it", "r²SCAN in the perfect crystal": "4 P at 2.15–2.33 Å from the defect's middle, 1.0 μB"}, "−3": {"r²SCAN at the core": "4 P at 2.13–2.20 Å from the defect's middle, 0.0 μB, and metastable, as freeing carriers to a band gains 0.18 eV", "r²SCAN in the perfect crystal": "4 P at 2.14–2.15 Å from the defect's middle, 0.0 μB"}}, "charge_levels": {"about": "Transitions between the charges that count, in eV above the perfect crystal's valence edge, so with no shallow, hydrogen-like ones. HSE06 has only the charges that r²SCAN makes stable, or nearly so, in or near its gap, at the core or in the crystal. The core's are given only within the window in which the clean core stays neutral, as judged by the clean array's bands and by opening a bond to trap two carriers.", "r²SCAN": {"crystal's_gap": 1.85, "in_the_perfect_crystal": {"+3/+1": 0.11, "+1/−2": 0.65, "−2/−3": 0.9}, "window": [0.42, 1.47], "at_the_core": {"+1/−1": 0.7}, "binding_eV_with_the_Fermi_level_at_the_window's_ends": [2.15, 0.68]}, "HSE06": {"crystal's_gap": 2.23, "in_the_perfect_crystal": {"+3/+1": 0.37, "+1/−2": 1.01, "−2/−3": 1.12}, "window": [0.71, 1.96], "at_the_core": {"+1/−1": 1.01}, "binding_eV_with_the_Fermi_level_at_the_window's_ends": [2.15, 0.37]}}, "by_place": {"about": "r²SCAN's binding at each unlike place that it relaxed, with the charge −3 there and in the perfect crystal. It leaves out 4 where the defect didn't hold that charge or the other dislocation changed, which may be lower.", "columns": ["x from the core's middle (Å)", "y", "the clean site's volume (% over the crystal's)", "nearest atoms", "binding (eV)"], "rows": [[-9.5, -8.9, 0.2, "4 P at 2.14–2.16 Å from the defect's middle", -0.01, "between the dislocations"], [-3.0, 0.5, -0.1, "4 P at 2.13–2.20 Å from the defect's middle", -0.26], [-1.0, 3.7, -1.6, "4 P at 2.05–2.17 Å from the defect's middle", -0.49]]}, "structures_in_r²SCAN": {"about": "Of the main states. Atoms are given in Å from the middle of the defect, with z along the line, and at the core y normal to {111}. The crystal's nearest neighbours are 2.36 Å apart.", "clean_core": {"period_ang": 7.71, "in_7.71_ang_of_line": {"rings_of_3_4_5_or_7_atoms": {"5": 3}, "atoms_without_their_four_usual_neighbours": {"Ga bonded to 1 Ga and 3 P": 2}}, "shortest_and_longest_bonds_ang": {"Ga–P": [2.32, 2.46], "Ga–Ga": [2.48, 2.48]}, "least_and_greatest_bond_angle_deg": [88, 128]}, "at_the_core": {"ang_from_the_core's_middle": 0.8, "side": "the extra half-plane's (compressed)", "clean_site's_Voronoi_volume_percent_over_the_crystal's": 1.2, "clean_site's_neighbours": {"Ga": 1, "P": 3}, "electron's_potential_energy_at_the_clean_site_over_the_far_atoms'_eV": 0.71, "nearest_atoms": "3 P at 1.89–2.30 Å from the defect's middle", "ang_off_its_site": 0.0, "host_atoms_that_moved_over_0.3_bonds": 0, "moment_added_to_the_cell_muB": 0.0, "charge_correction_eV": 0.06, "atoms": ["P 1.66 -0.89 0.12", "P -0.02 2.00 0.74", "P -1.75 -0.88 1.20", "Ga 0.03 0.00 -3.02", "Ga -3.03 -0.22 -0.65", "Ga -1.08 2.99 -1.02", "Ga 3.10 -0.24 -1.56", "P -2.01 -1.00 -2.68", "Ga 2.83 -0.20 2.09", "Ga 1.70 -3.23 -0.10", "Ga 2.05 2.98 0.56", "P -0.01 2.29 -3.07", "Ga -1.81 -3.21 1.40", "P -3.27 2.13 -0.98", "Ga -1.09 2.94 2.58", "P 3.24 2.15 -1.38", "P -0.58 -4.07 -0.43", "P 1.99 -1.03 -3.60"]}, "in_the_perfect_crystal": {"nearest_atoms": "4 P at 2.15–2.33 Å from the defect's middle", "ang_off_its_site": 0.0, "host_atoms_that_moved_over_0.3_bonds": 0, "moment_added_to_the_cell_muB": 1.0, "charge_correction_eV": 0.26, "atoms": ["P 0.02 2.15 -0.04", "P -2.02 -0.74 -0.04", "P 1.04 -0.73 1.75", "P 1.09 -0.77 -1.91", "Ga -1.05 3.08 1.81", "Ga -3.26 -0.04 1.81", "Ga 0.06 -0.04 3.74", "Ga 3.23 -0.04 1.95", "Ga 1.11 -3.04 1.95", "Ga 2.12 3.13 0.00", "Ga -3.30 -0.04 -1.84", "Ga -2.25 -3.04 0.00", "Ga -1.06 3.13 -1.84", "Ga 1.08 -3.11 -1.89", "Ga 3.30 0.02 -1.89", "Ga -0.02 0.01 -3.82"]}}, "run_times": ["r²SCAN relaxation of the host alone in the dipole's cell, with a search for lower electronic states, in our DFT code (576 atoms): 46 s on one H200.", "a search of a defect's sites and shapes, with the learned potential PET-MAD, 2 runs (576 atoms): 156 to 213 s each on 16 vCPUs (AMD EPYC, Intel Xeon).", "r²SCAN relaxation of the defect in the dipole's cell, with a search for lower electronic states, in our DFT code, 42 runs (575 atoms): 42 to 422 s each on one H100.", "relaxations with a learned potential, and not DFT, 25 runs (575 atoms): 3 to 18 s each on one shared H100.", "HSE06 single point of the defect in the dipole's cell, with a search for lower electronic states, in our DFT code, 6 runs (575 atoms): 87 to 116 s each on one H100.", "HSE06 single point of the host alone in the dipole's cell, with a search for lower electronic states, in our DFT code (576 atoms): 86 s on one H100.", "r²SCAN relaxation of carriers that the clean core traps, in the dipole's cell, with a search for lower electronic states, in our DFT code, 2 runs (576 atoms): 43 to 76 s each on one H100.", "HSE06 single point of carriers that the clean core traps, in the dipole's cell, with a search for lower electronic states, in our DFT code (576 atoms): 87 s on one H100.", "dielectric-dependent r²SCAN hybrid single point of the defect in the dipole's cell, with a search for lower electronic states, in our DFT code (575 atoms): 119 s on one H100.", "dielectric-dependent r²SCAN hybrid single point of the host alone in the dipole's cell, with a search for lower electronic states, in our DFT code (576 atoms): 116 s on one H200.", "r²SCAN relaxation of the host alone in the perfect supercell, with a search for lower electronic states, in our DFT code (576 atoms): 35 s on one H200.", "r²SCAN relaxation of the defect in the perfect supercell, with a search for lower electronic states, in our DFT code, 22 runs (575 atoms): 43 to 297 s each on one H100.", "HSE06 single point of the defect in the perfect supercell, with a search for lower electronic states, in our DFT code, 5 runs (575 atoms): 87 to 127 s each on one H100.", "HSE06 single point of the host alone in the perfect supercell, with a search for lower electronic states, in our DFT code (576 atoms): 79 s on one H200.", "dielectric-dependent r²SCAN hybrid single point of the defect in the perfect supercell, with a search for lower electronic states, in our DFT code (575 atoms): 131 s on one H100.", "dielectric-dependent r²SCAN hybrid single point of the host alone in the perfect supercell, with a search for lower electronic states, in our DFT code (576 atoms): 112 s on one H200."]}